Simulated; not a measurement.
{"formula": "Y2RhPd", "space_group": "P4/mmm", "property": "relaxed structure and formation energy", "method": {"name": "r²SCAN", "program": "dft", "known_error": "On alloys and other crystals with few anions or none in our tests, it missed measured formation enthalpies by 0.05 eV per atom and volumes by 1.5% on average. Its competing phases and elements may have used one too. Put on one zero, their energies agreed within 0.13 meV per atom in nine of ten, but about one magnetic run in fifty ended in another state."}, "notes": ["A learned potential took the relaxation's first steps, and DFT finished it. No distortion of lower symmetry was looked for, except any that an order of spins or orbitals brings, so the crystal may be unstable against one.", "The hull is built from a list of measured and predicted phases of these elements, in the same method. Most of those were relaxed by a learned potential and then loosely by DFT, which in a few left the potential's cell as it was.", "In our tests the cohesive energies of 22 transition metals missed by 0.4 eV per atom on average, and a compound carries its elements' errors in proportion.", "The states at the Fermi level are averaged over about 0.1 eV.", "The formation energy is relative to hcp Y (ferromagnetic in r²SCAN, unlike the real metal; the moments lower that metal by about 40 meV per Y atom), fcc Rh and fcc Pd (ferromagnetic in r²SCAN, unlike the real metal; the moments lower that metal by about 10 meV per Pd atom)."], "caution": "Some of these results are doubtful; see the notes after them.", "structure": {"cell": {"a": 3.441, "c": 6.981}, "sites": [["Y", "2g", 0, 0, 0.2429], ["Rh", "1c", 0.5, 0.5, 0], ["Pd", "1d", 0.5, 0.5, 0.5]], "relaxed_in": "r²SCAN", "before_relaxation": {"source": "a calculated one from the Alexandria database", "space_group": "P4/mmm", "cell": {"a": 3.471, "c": 6.982}, "sites": [["Y", "2g", 0, 0, 0.2414], ["Rh", "1c", 0.5, 0.5, 0], ["Pd", "1d", 0.5, 0.5, 0.5]]}}, "values": {"formation_energy_eV_per_atom": -0.883, "energy_above_hull_meV_per_atom": 14, "cohesive_energy_eV_per_atom": 5.33, "band_gap_eV": 0.0, "states_at_fermi_level_per_eV_per_atom": 0.59, "unenhanced_sommerfeld_coefficient_mJ_per_K2_per_mol_of_atoms": 1.4, "density_g_per_cm3": 7.77, "volume_Å3_per_atom": 20.67, "magnetic_order": "none", "dimensions_of_bonding": 3, "is_polar": false, "nearest_neighbours_Å": {"Y–Rh": 2.97, "Y–Pd": 3.02}, "neighbours": {"Y": "4 Rh at 2.97 Å, 4 Pd at 3.02 Å and 6 Y (1 at 3.39, 4 at 3.44 and 1 at 3.59 Å)", "Rh": "8 Y at 2.97 Å, 4 Rh at 3.44 Å and 2 Pd at 3.49 Å", "Pd": "8 Y at 3.02 Å, 4 Pd at 3.44 Å and 2 Rh at 3.49 Å"}, "lowest_mixture_of_other_formulas": [{"formula": "YPd", "space_group": "Cmcm", "share_of_atoms": 0.5, "formation_energy_eV_per_atom": -0.921, "structure_is_from": "the Materials Project"}, {"formula": "YRh", "space_group": "Pm-3m", "share_of_atoms": 0.5, "formation_energy_eV_per_atom": -0.874, "structure_is_from": "the Materials Project"}], "energy_above_that_mixture_meV_per_atom": 14}, "notes_on_the_results": {"notes": ["Learned potentials relaxed some other structures of this formula and put them higher, and DFT didn't calculate them, so one may still be lower. The nearest is in space group Fm-3m, and is estimated to lie about 5 meV per atom higher.", "The relaxed crystal is itself among the listed phases, one from Alexandria.", "No lower state came from starting with parallel or opposed spins."]}, "run_times": {"relaxation_and_ground_state": ["The learned potential PET-MAD, first guess at the structure, which DFT may not use (4 atoms): 9 s on 4 vCPUs (Intel Xeon).", "r²SCAN single point, 12 runs: from 6 s (4 atoms, 392 k-points, light settings) to 21 s (8 atoms, 250 k-points, spin-polarised, light settings) on 4 vCPUs (AMD EPYC), summing to 2.1 min.", "r²SCAN relaxation (4 atoms, 486 k-points, 6 steps): 12 s on 4 vCPUs (AMD EPYC).", "r²SCAN relaxation (4 atoms, 2,560 k-points, 6 steps): 15 s on 16 vCPUs (AMD EPYC).", "r²SCAN single point with band energies (4 atoms, 512 k-points, bands at 234 k-points): 15 s on 4 vCPUs (AMD EPYC).", "Together these used 15 vCPU-minutes."]}}